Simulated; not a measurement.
{"formula": "Cu9Ag", "space_group": "Cmmm", "property": "optical response and colour of a metal", "method": {"name": "r²SCAN", "program": "dft", "known_error": "In our tests on 21 metals, its reflectance near 633 nm missed the measured one by 4 percentage points in the median, but by 19 to 28 in copper, TiN and AuAl₂, and in an earlier test by 38 in VN."}, "notes": ["The spectrum is that of independent particles, without local fields or spin–orbit coupling. The free electrons' damping isn't calculated, but taken as 0.1 eV. The transitions between bands are smeared by 0.1 eV, and their lifetimes, which would smooth peaks and dips, are left out.", "A reflectance is a flat surface's at normal incidence, and the colour is that of its mirror reflection in daylight. They and ε are means over polarisations. The film is free-standing and has that mean ε, and the sunlight is AM1.5G. The sphere is far smaller than the wavelength, and a value for a range is a mean over photon energy.", "r²SCAN puts the filled d bands of Cu too high, so any transitions from them begin too low, in a true metal by some tenths of an eV.", "The lowest plasmon is taken as the first energy at which ε₁ rises through zero with an ε₂ under 2, or under 5 if that zero is sharp."], "structure": {"cell": {"a": 3.663, "b": 18.127, "c": 3.625}, "sites": [["Cu", "2a", 0, 0, 0], ["Cu", "4i", 0, 0.2021, 0], ["Cu", "4i", 0, 0.3937, 0], ["Cu", "4j", 0, 0.1061, 0.5], ["Cu", "4j", 0, 0.298, 0.5], ["Ag", "2c", 0.5, 0, 0.5]], "relaxed_in": "r²SCAN", "starting_structure": "a calculated one from the Open Quantum Materials Database"}, "values": {"unscreened_plasma_energy_of_free_electrons_eV": 8.78, "least_unscreened_plasma_energy_over_polarisations_eV": 8.6, "polarisation_of_plasmon_and_onset": "none, as they are those of the mean ε", "lowest_plasmon_eV": null, "interband_onset_eV": null, "reflectance_percent": {"450 nm": 57, "550 nm": 66, "633 nm": 71, "650 nm": 73}, "permittivity_at_633_nm": {"ε1": -10, "ε2": 8.0}, "interband_ε2": {"0.5 eV": 14, "0.75 eV": 3.3, "1 eV": 1.3, "1.25 eV": 0.6, "1.5 eV": 0.37, "2 eV": 7.3, "3 eV": 6.5, "5 eV": 6.4}, "plasmonic_quality_−ε1/ε2_at_633_nm": 1.3, "colour_CIELAB": {"L*": 85, "a*": 0, "b*": 8, "C*": 8}, "sunlight_absorbed_by_an_opaque_piece_percent": 19, "daylight_through_a_10_nm_film_percent": 40, "width_of_hyperbolic_range_eV": 0.0, "absorption_of_a_small_sphere_in_water_um2_per_um3": {"400 to 700 nm": 29, "700 to 1350 nm": 1.1}, "mean_interband_ε2_from_800_to_2500_nm": 2.5}, "ground_state": {"method": "r²SCAN", "program": "dft", "energy_above_hull_meV_per_atom": 45, "magnetic_order": "none"}, "notes_on_the_results": {"notes": ["The free electrons' plasma energy is 8.78 eV (8.8 along a, 8.6 along b and 8.9 along c). The mean ε₁ first rises through zero at 9.35 eV, but with an ε₂ of 2.1 that is too damped to count as a plasmon. With such a loss a zero counts only if its width is under a fifth of its energy, and this one's width is more than that energy. The mean ε has no plasmon up to 23 eV.", "Up to 8 eV, the mean ε₂ of the transitions between bands has local peaks of 7.6 at 2.2 eV and 6.7 at 4.8 eV. It is already over 1 at 0.3 eV, the lowest energy that is looked at, so no onset is given. But it falls under 1 higher up. Counting only energies below 5 eV, it stays there longest from 1.08 eV, and that stretch ends at 1.65 eV.", "Between 0.5 and 5 eV, a small sphere of it in water absorbs with its most prominent peak at 3.92 eV, where its cross-section for each volume is 71 μm² per μm³ and ε is −1.8 + 5.3i. The sphere's plasmon needs ε₁ near −3.5 and a small ε₂."]}, "run_times": {"this_property": ["r²SCAN single point with independent-particle optics (10 atoms, 480 k-points, 140 bands, k·p interpolation between the k-points): 15 min on 4 vCPUs (Intel Xeon)."]}}